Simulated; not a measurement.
{"formula": "Ta2Rh9Cu", "space_group": "P4/mmm", "property": "orbital make-up of the electronic states", "method": {"name": "r²SCAN, with Löwdin's projections of the states", "program": "our DFT code", "known_error": "In our tests on 61 crystals, our DFT code and VASP agreed within 0.05 eV on a centre and 1 point on a share nine times in ten, but another choice of orbitals often changes a share by 10 to 60% of itself, and typically moves a centre by 0.1 eV, or by 0.3 for an early metal's d and 0.7 for a metal's p."}, "notes": ["Our DFT code projects the states on free atoms' orbitals, made orthogonal by Löwdin's method, and our own script averages over energy, so counts and shares are approximate.", "A shell's centre is the mean energy of the middle 80% of its filled states, over all its element's atoms, and its marks are the means around their 10% and 90% points. Its count includes its share of the bonds, so a formally empty shell has one too.", "Energies are from the Fermi level, and states are counted down to −12 eV, or −17 for Ta 5d. A shell may have gaps between its marks, so its centre is a mean and needn't be a level. Weight in a distant band can pull a mark far out, and the centre too.", "Densities of states are of both spins, and are converged to about 5%, except beside narrow peaks and in dips. Those at the Fermi level are averaged over about 0.1 eV, so beside a steep edge they take in its tail.", "The rest of the states lies in shells that aren't named, such as most elements' outer s, or in no orbital, as between the atoms. Most metals' empty p shells aren't projected on, so their neighbours' counts and shares take in part of that weight.", "These states are calculated without spin–orbit coupling, which would split Ta 5d."], "values": {"filled_shells": {"Ta 5d": {"electrons_per_atom": 3.7, "centre_eV": -3.32, "lower_mark_eV": -5.5, "upper_mark_eV": -0.9}, "Rh 4d": {"electrons_per_atom": 8.2, "centre_eV": -2.92, "lower_mark_eV": -5.2, "upper_mark_eV": -0.7}, "Cu 3d": {"electrons_per_atom": 9.7, "centre_eV": -2.6, "lower_mark_eV": -4.2, "upper_mark_eV": -1.1}}, "states_at_the_fermi_level_per_eV_per_atom": 0.86, "mean_states_per_eV_per_atom_in_ranges_from_the_fermi_level": {"−1.5 to 0 eV": 1.22, "−0.3 to 0 eV": 0.87, "0 to 0.3 eV": 0.68, "0 to 1.5 eV": 0.55}, "shares_at_the_fermi_level_percent": {"Rh 4d": 74, "Ta 5d": 9, "Cu 3d": 4, "the rest": 13}, "states_at_the_fermi_level_per_eV_per_atom_of_its_element": {"Ta 5d": 0.44, "Rh 4d": 0.85, "Cu 3d": 0.43}}, "structure": {"cell": {"a": 3.842, "c": 11.456}, "sites": [["Ta", "2g", 0, 0, 0.3276], ["Rh", "1c", 0.5, 0.5, 0], ["Rh", "2e", 0, 0.5, 0.5], ["Rh", "2h", 0.5, 0.5, 0.3325], ["Rh", "4i", 0, 0.5, 0.1641], ["Cu", "1a", 0, 0, 0]], "relaxed_in": "r²SCAN", "starting_structure": "a calculated one from the Alexandria database"}, "ground_state": {"method": "r²SCAN", "program": "our DFT code", "energy_above_hull_meV_per_atom": 27, "magnetic_order": "none"}, "notes_on_the_results": {"notes": ["Within 1.5 eV of the Fermi level the density of states, per eV and atom and averaged over about 0.1 eV, is highest (1.59) at −1.20 eV. Within 1.5 eV of the Fermi level it is lowest (0.087) at +1.40 eV."]}, "run_times": {"this_property": ["Our DFT code, r²SCAN single point with density of states (12 atoms, 243 k-points, 1,734-point k-mesh for the density of states): 40 s on 16 vCPUs (Intel Xeon)."]}}